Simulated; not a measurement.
{"formula": "VO2", "space_group": "P-1", "property": "infrared spectrum", "method": {"name": "r²SCAN+U (U = 1 eV on V), from the harmonic vibrations at Γ and the Born charges, with those charges from Berry phases, and with the electronic permittivity in HSE06", "program": "dft", "known_error": "In our tests of r²SCAN on 200 measured infrared and Raman lines of 41 crystals, half of the frequencies were within 1.6% and nine in ten within 7%, soft ones worst, but no intensity was compared with a measurement; none of those tests was on a magnet."}, "notes": ["In our tests HSE06's electronic permittivity was 5% below the measured one in MnO, and 7 to 25% below PBEsol+U's in four oxides.", "By symmetry, the optical modes are 18Ag, seen in Raman spectra alone; and 15Au, seen in infrared spectra alone.", "Only a few kinds of bond are examined in naming a mode's motion, so it may also stretch others.", "The lines are at their harmonic, transverse frequencies. Stability away from Γ wasn't calculated. Intensities are areas, averaged over directions and for a mole of the formula as it's written. A relative one has the largest as 100, and is null where symmetry forbids the line. Only the main shares of the kinetic energy are given.", "The remaining notes are on the crystal's structure and ground state.", "In our tests on oxides, the gap in r²SCAN with a U missed measured ones by 0.5 eV on average, and was about as often too wide as too narrow.", "r²SCAN+U can choose the wrong magnetic order, or give one to a crystal that really has none."], "caution": "Some of these results are doubtful; see the notes after them.", "values": {"infrared_active_lines": 15, "strongest_line_cm-1": 662, "its_intensity_km_per_mol": 858, "total_intensity_km_per_mol": 3516, "highest_polar_longitudinal_frequency_cm-1": 967, "lines": [{"frequency_cm-1": 140, "symmetry": "Ag", "relative_intensity": null, "raman_active": true, "kinetic_energy": "O 58%, V 42%"}, {"frequency_cm-1": 159, "symmetry": "Ag", "relative_intensity": null, "raman_active": true, "kinetic_energy": "V 51%, O 49%"}, {"frequency_cm-1": 178, "symmetry": "Ag", "relative_intensity": null, "raman_active": true, "kinetic_energy": "V 66%, O 34%"}, {"frequency_cm-1": 203, "symmetry": "Ag", "relative_intensity": null, "raman_active": true, "kinetic_energy": "V 59%, O 41%"}, {"frequency_cm-1": 226, "symmetry": "Ag", "relative_intensity": null, "raman_active": true, "kinetic_energy": "O 50%, V 50%"}, {"frequency_cm-1": 227, "symmetry": "Au", "relative_intensity": 2, "raman_active": false, "kinetic_energy": "O 66%, V 34%"}, {"frequency_cm-1": 248, "symmetry": "Au", "relative_intensity": 13, "raman_active": false, "kinetic_energy": "V 53%, O 47%"}, {"frequency_cm-1": 250, "symmetry": "Au", "relative_intensity": 3, "raman_active": false, "kinetic_energy": "O 86%"}, {"frequency_cm-1": 254, "symmetry": "Ag", "relative_intensity": null, "raman_active": true, "kinetic_energy": "V 58%, O 42%"}, {"frequency_cm-1": 287, "symmetry": "Au", "relative_intensity": 1, "raman_active": false, "kinetic_energy": "O 86%"}, {"frequency_cm-1": 289, "symmetry": "Ag", "relative_intensity": null, "raman_active": true, "kinetic_energy": "O 65%, V 35%"}, {"frequency_cm-1": 323, "symmetry": "Au", "relative_intensity": 12, "raman_active": false, "kinetic_energy": "O 72%, V 28%"}, {"frequency_cm-1": 341, "symmetry": "Au", "relative_intensity": 2, "raman_active": false, "kinetic_energy": "O 59%, V 41%"}, {"frequency_cm-1": 343, "symmetry": "Ag", "relative_intensity": null, "raman_active": true, "kinetic_energy": "O 60%, V 40%"}, {"frequency_cm-1": 352, "symmetry": "Ag", "relative_intensity": null, "raman_active": true, "kinetic_energy": "O 69%, V 31%"}, {"frequency_cm-1": 365, "symmetry": "Au", "relative_intensity": 9, "raman_active": false, "kinetic_energy": "V 57%, O 43%"}, {"frequency_cm-1": 388, "symmetry": "Ag", "relative_intensity": null, "raman_active": true, "kinetic_energy": "O 80%, V 20%"}, {"frequency_cm-1": 403, "symmetry": "Au", "relative_intensity": 35, "raman_active": false, "kinetic_energy": "O 68%, V 32%"}, {"frequency_cm-1": 410, "symmetry": "Ag", "relative_intensity": null, "raman_active": true, "kinetic_energy": "O 92%"}, {"frequency_cm-1": 428, "symmetry": "Ag", "relative_intensity": null, "raman_active": true, "kinetic_energy": "O 92%"}, {"frequency_cm-1": 429, "symmetry": "Au", "relative_intensity": 23, "raman_active": false, "kinetic_energy": "O 81%, V 19%"}, {"frequency_cm-1": 443, "symmetry": "Ag", "relative_intensity": null, "raman_active": true, "kinetic_energy": "O 82%, V 18%", "motion": "stretches V–O"}, {"frequency_cm-1": 458, "symmetry": "Au", "relative_intensity": 18, "raman_active": false, "kinetic_energy": "O 85%, V 15%"}, {"frequency_cm-1": 465, "symmetry": "Ag", "relative_intensity": null, "raman_active": true, "kinetic_energy": "O 88%"}, {"frequency_cm-1": 488, "symmetry": "Au", "relative_intensity": 19, "raman_active": false, "kinetic_energy": "O 90%"}, {"frequency_cm-1": 662, "symmetry": "Au", "relative_intensity": 100, "raman_active": false, "kinetic_energy": "O 67%, V 33%", "motion": "stretches V–O"}, {"frequency_cm-1": 693, "symmetry": "Ag", "relative_intensity": null, "raman_active": true, "kinetic_energy": "O 69%, V 31%", "motion": "stretches V–O"}, {"frequency_cm-1": 708, "symmetry": "Au", "relative_intensity": 93, "raman_active": false, "kinetic_energy": "O 72%, V 28%", "motion": "stretches V–O"}, {"frequency_cm-1": 742, "symmetry": "Ag", "relative_intensity": null, "raman_active": true, "kinetic_energy": "O 72%, V 28%", "motion": "stretches V–O"}, {"frequency_cm-1": 801, "symmetry": "Ag", "relative_intensity": null, "raman_active": true, "kinetic_energy": "O 69%, V 31%", "motion": "stretches V–O"}, {"frequency_cm-1": 837, "symmetry": "Au", "relative_intensity": 35, "raman_active": false, "kinetic_energy": "O 85%, V 15%", "motion": "stretches V–O"}, {"frequency_cm-1": 871, "symmetry": "Ag", "relative_intensity": null, "raman_active": true, "kinetic_energy": "O 88%", "motion": "stretches V–O"}, {"frequency_cm-1": 879, "symmetry": "Au", "relative_intensity": 44, "raman_active": false, "kinetic_energy": "O 77%, V 23%", "motion": "stretches V–O"}]}, "structure": {"cell": {"a": 4.871, "b": 5.202, "c": 5.893, "alpha": 90.4, "beta": 72.68, "gamma": 81.96}, "sites": [["V", "2i", 0.0187, 0.2447, 0.3624], ["V", "2i", 0.36, 0.1929, 0.7783], ["O", "2i", 0.2098, 0.3853, 0.5842], ["O", "2i", 0.2324, 0.9114, 0.7907], ["O", "2i", 0.2593, 0.8814, 0.3419], ["O", "2i", 0.2585, 0.3275, 0.0594]], "relaxed_in": "r²SCAN+U (U = 1 eV on V)", "starting_structure": "a calculated one from the Alexandria database"}, "ground_state": {"method": "r²SCAN+U", "program": "dft", "energy_above_hull_meV_per_atom": 30, "magnetic_order": "antiferromagnetic"}, "notes_on_the_results": {"notes": ["The second strongest line, at 708 cm⁻¹, is 93% as strong as the strongest, so a small error could make them change places.", "The Born charges, as means over directions and each element's atoms, are 4.18 for V and −2.09 for O. A line's dipole needn't follow from the mean Born charges, since their principal values run from 2.95 to 5.07 for V and from −4.86 to −0.68 for O.", "The remaining notes are on the crystal's structure and ground state.", "The crystal lies 30 meV per atom above another structure of this formula, one from our own calculations in space group P2_1/c.", "Another structure of this formula, a measured one (COD 3000344) in space group P2_1/c, lies 21 meV per atom below the crystal."]}, "run_times": {"this_property": ["r²SCAN+U finite-difference Γ-point phonons with their ground state (24 atoms, 96 k-points, spin-polarised): 83 min on 16 vCPUs (Intel Xeon).", "r²SCAN+U single point with Berry-phase polarisation, 37 runs (24 atoms, 224 k-points, spin-polarised): 65 s to 4.5 min each on 16 vCPUs, summing to 92 min.", "HSE06 single point (24 atoms, 32 k-points, spin-polarised): 23 min on 16 vCPUs (Intel Xeon).", "HSE06 DFPT permittivity and Born charges with their ground state (24 atoms, 32 k-points, further k-points of its own for the field's response, spin-polarised): 6.7 min on 32 vCPUs (AMD EPYC).", "Together these used 56 vCPU-hours."]}}